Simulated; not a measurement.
{"formula": "InSnCl3", "space_group": "R-3", "property": "point defect", "of": {"defect": "Sn vacancy"}, "method": {"name": "r²SCAN+rVV10 supercell at one k-point, searched from several starting structures in PBEsol, corrected for its size, and set against HSE06's band edges", "program": "VASP 6.6.1, with our DFT code for the band edges and the permittivity, and pydefect 0.10.1 for the correction"}, "notes": ["Charges from +2 to −2 were calculated, in a supercell of 50 atoms whose images lie 10.8 Å apart. There, at one mean-value k-point, away from Γ, VASP relaxed nine defect structures with PBEsol, and then, with r²SCAN+rVV10, the best at each charge that the defect held. A relaxation stops, often at its first step in the second functional, once it is predicted to gain under 4 meV more in the first or 8 meV in the second, and that gain is counted. One that runs out of steps may have up to 50 meV left. The size correction (after Kumagai and Oba) uses a static permittivity of 20.", "Only the nearest neighbours are listed, so longer bonds may be left out.", "The remaining notes are on the crystal's structure and ground state.", "The gap of a halide in r²SCAN+rVV10 is typically 25 to 35% too narrow, by our tests."], "caution": "Some of these results are doubtful; see the notes after them.", "values": {"stable_charges": null, "transition_levels": null, "formation_energy_with_fermi_level_at_valence_band_top_eV": null, "formation_energy_with_fermi_level_in_mid_gap_eV": null}, "structure": {"cell": {"a": 8.148, "c": 15.81}, "sites": [["In", "6c", 0, 0, 0.1074], ["Sn", "6c", 0, 0, 0.3553], ["Cl", "18f", 0.001, 0.2497, 0.2528]], "relaxed_in": "r²SCAN+rVV10", "starting_structure": "a calculated one from the Materials Project"}, "ground_state": {"method": "r²SCAN+rVV10", "program": "our DFT code", "energy_above_hull_meV_per_atom": 60, "magnetic_order": "none"}, "notes_on_the_results": {"notes": ["The band edges are HSE06's, by our DFT code, 3.4 eV apart. Aligned by the mean electrostatic potential, HSE06's valence-band top lies 0.25 eV below r²SCAN+rVV10's, and its conduction-band bottom 0.24 eV above r²SCAN+rVV10's, whose gap is 2.87 eV with the supercell's settings. These values leave out spin–orbit coupling, which narrows the ground state's gap by 0.03 eV. Unless it is said below, a deep level stays put while those edges move, so its depth changes by that edge's shift.", "The defect's levels aren't settled, since at a charge of 0 the whole cell rearranged. Started from the same rearrangement, the perfect supercell gains nothing that matters in PBEsol, so the rearrangement is the defect's own, and reaches too far for this cell.", "The study goes on without counting those runs of the defect, so none of the numbers below is settled. That leaves no calculated state at a charge of 0, though one there may be stable. It may lie far lower, so any formation energy below may be far too high, and any charge beyond those that were calculated is a guess. As the Fermi level rises through the gap, the defect's charge goes from 0 to −1, then −2. (0/−1) isn't settled: at a charge of 0, a state that holds its hole may be missing. (−1/−2) lies 1.47 eV above the valence-band top and 1.89 eV below the conduction-band bottom: its hole traps itself on a pair of In that were 3.65 Å apart. That comes from the closed shell's own orbital, counted from the band edge, which avoids the self-interaction that spreads such a carrier. This level moves with that edge, so HSE06's shift is no part of its depth. It isn't known whether the defect can turn positive.", "At a charge of −2, one Cl atom nearby moves 1.0 Å away from the site, and then has 1 Sn at 2.73 Å and 2 In at 2.98 to 3.06 Å, while 3 other Cl atoms move 0.5 to 0.9 Å. At a charge of −1 the defect has the trapped hole. It is shared by two In, which close from 3.65 to 3.14 Å and hold 41% and 20% of its orbital.", "Formation energy, not settled: −0.14 eV with the Fermi level in mid-gap (1.63 eV or less at the valence-band top and −3.50 eV at the conduction-band bottom), under the conditions of growth that favour the defect most, with a chemical potential, counted from the element at 0 K, of 0.00 eV for Sn, in equilibrium with elemental Sn. Where the energy is below zero, the defect would form until it had moved the Fermi level. These energies put the crystal 60 meV per atom above its competing phases of other formulas, so it is taken as level with them, which narrows the chemical potentials' range or fixes them.", "At a charge of −1 the defect can capture an electron from the conduction-band bottom, which frees 1.89 eV. Its luminescence isn't settled, since its levels aren't, so these numbers are only for information. The atoms then move, by 13.4 amu^½ Å in mass-weighted distance, and give 0.91 eV to phonons, so the emission peaks at 0.98 eV. Of that relaxation, 0.30 eV is the correction for the cell's size, mostly for the ions' polarisation beyond it. The motion and its forces are only those within the cell. By the forces that set off that motion, the phonons' mean energy is 22 meV, and so the Huang–Rhys factor is 41. That makes the band 0.33 eV wide at half its height in the cold, and 0.53 eV at 300 K. The two states' parabolas cross 0.27 eV up, which is the classical barrier to capture without light. Any error in HSE06's gap passes into these energies.", "At a charge of +2 and 0 at least one starting structure didn't settle, or rearranged the whole cell, and is left out. At a charge of 0 or above, the vacancy's holes can bond the anions around it in many ways. So further starting structures brought those anions together, or moved one towards the empty site. The most promising new structures, if any, were also relaxed in r²SCAN+rVV10, and count where it finds them clearly lower. A still lower one isn't ruled out.", "These further numbers aren't settled. A state at a charge of 0 isn't counted, since the whole cell rearranged. If it is counted, then by r²SCAN+rVV10's own states, at 0, −1 and −2, without the trapped one, (0/−2) lies 1.39 eV above the valence-band top, and the metastable (0/−1) lies 1.64 eV above the valence-band top.", "The remaining notes are on the crystal's structure and ground state.", "The crystal's relaxation moved far from the starting structure.", "The crystal's strongest bonds, judged by their lengths, formed layers before its relaxation, and now form a three-dimensional network.", "Another structure of this formula, one from the Materials Project in space group Fmm2, lies 13 meV per atom below the crystal."], "on_the_method": {"known_error": "This sort of defect wasn't checked systematically, but donors' levels deeper than 0.1 eV were 0.4 eV from measured ones on average, and anion vacancies' 0.6 eV; formation energies were 0.5 eV off for Schottky and Frenkel pairs, nearly all in halides, and a like calculation of neutral oxygen vacancies was 0.8 eV off."}}, "run_times": {"this_property": ["Our DFT code, r²SCAN single point, 2 runs (10 atoms): 9 s (162 k-points) and 14 s (50 k-points) on 4 vCPUs.", "Our DFT code, r²SCAN single point with band energies, 4 runs (10 atoms): from 7 s (50 k-points, bands at 15 k-points) to 30 s (50 k-points, bands at 54 k-points) on 4 vCPUs, summing to 76 s.", "Our DFT code, HSE06 single point with band energies (10 atoms, 50 k-points, bands at 3 k-points): 80 s on 16 vCPUs (Intel Xeon).", "Our DFT code, r²SCAN DFPT Γ-point phonons, permittivity and Born charges with their ground state (10 atoms, 4×4×4 k-mesh, further k-points of its own for the field's response): 19 s on 16 vCPUs (AMD EPYC).", "pydefect, finite-size charge corrections, 15 runs: 2 to 3 s each on 4 vCPUs, summing to 32 s.", "Its runs, timed or not, include those on the perfect crystal, and any on an element, but not those behind its hull of competing phases."]}}